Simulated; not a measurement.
{"material": "amorphous SiO₂/largely crystalline HfO₂ with an oxide layer of 50% Nb and 50% Ta", "family": "dipole layers between amorphous silica and largely crystalline hafnia", "design": {"dopant": "Nb", "codopant": "Ta", "share": 50}, "added_cations_1e14_per_cm2": {"Nb": 3.63, "Ta": 3.63}, "method": "Learned potentials made this structure. NEP89 quenched the two films, and PET-MAD relaxed them, and then, with every mass set to 25 u, melted the middle of the stack at 5000 K, held it at 3200 K for 4.5 ps, cooled it to 1400 K in 9 ps and then to 100 K, and relaxed it. r²SCAN at 500 eV (PAW, Γ point, dipole correction) then relaxed it for up to 12 steps, towards 0.12 eV/Å. Atoms tagged 0 stayed where the potentials put them, and those tagged 2 moved as one body. The undoped stacks' and crystalline oxides' values were calculated beforehand in the DFT code, with the same PAW files. A threshold shift is the vacuum step of a blank, which is the same stack with a layer of HfO₂, less this stack's.", "check_against_measurements": "This method missed its check: for six elements, differences between mean shifts were 0.32 V off, where 0.25 was allowed and predicting no change gives 0.44. That supports a large change's direction, and not its size. The other quantities are unchecked. No measured shift was compared for Nb.", "limits": "There is no silicon channel, gate metal or fixed charge, and the layer was put at the interface by hand. The potentials have no explicit long-range electrostatics. PET-MAD's energies favour large dipoles more than r²SCAN's do, so it probably exaggerates differences between layers. The slab's free faces can set its gap. The melt's height is fixed by an assumed volume for each oxide, which the added thickness mostly repeats.", "note": "This is one small glass. Its step scatters from glass to glass by 0.6 to 1.2 V, depending on the layer, so only the mean of many is a prediction. A state's shares are as the DFT code divides it among the atoms, and another division would give other shares.", "zero_of_the_shifts": "The blank only adds HfO₂ to HfO₂, which should shift nothing, yet its vacuum step lies 0.26 ± 0.05 V from that of the stack with no layer, for an unknown cause. So the zero of these shifts is unsure by about that much, and those from the blank were mostly more negative than the measured ones. This layer's mean shift is negative from the blank and positive from the stack with no layer, so the calculation doesn't show which way it moves a threshold.", "threshold_shift_of_all_cells_V": {"mean": -0.201, "standard_error": 0.067, "cells": 128, "mean_from_the_stack_with_no_layer": 0.063}, "r2SCAN": {"vacuum_step_hafnia_less_silica_eV": -1.534, "slab_gap_eV": 3.405, "highest_filled_state_shares": {"O": 0.95, "Si": 0.0, "Hf": 0.05, "Nb": 0.0, "Ta": 0.0}, "lowest_empty_state_shares": {"O": 0.35, "Si": 0.0, "Hf": 0.07, "Nb": 0.01, "Ta": 0.57}, "threshold_shift_V": 0.536, "largest_force_left_eV_per_angstrom": 0.778, "dopants": {"Nb": {"effective_coordination_number": 4.33, "oxygen_bond_angstrom": 1.898, "share_of_its_oxygens_on_Si": 0.24, "share_of_its_oxygens_on_Hf": 0.59}, "Ta": {"effective_coordination_number": 4.98, "oxygen_bond_angstrom": 1.933, "share_of_its_oxygens_on_Si": 0.25, "share_of_its_oxygens_on_Hf": 0.7}}, "Si_O_Si_bridges": 42, "oxygens_on_one_Si": 12, "O_O_bonds": 0}, "structure_from_the_learned_potentials": {"cell_angstrom": [10.5, 10.5, 30.0], "elements": "O O Si Si Si Si O Si O O O Si O O O O O O O O Si Si Si Si O O O O O O O Si O O O O O O Si O Si O O O Si Si Si Si O O Si Si Si O O O Si O O O O O O Si Si Si O O O O O O Hf O O O Hf O Hf O O Hf Hf O Hf O O O O Hf O Hf Hf O O O O O O O O O O O O O O O O Hf O O Hf Hf O Hf O O O O Hf Hf Hf O Hf Hf Hf Hf O O O O O O Hf O O O O Hf Hf O O Hf Nb O O O O O O Ta O Nb O O O O O Ta Ta O O O O O Nb Nb O Ta O O", "tags": "0100001111100111010100100100001000100110110110111110111110110001001100001121112222212221222111221122212121111112122221121212122112112221121121211111111111111111111111111111", "positions_angstrom": [[1.488, 1.186, 7.063], [3.698, 1.46, 10.095], [5.208, 3.607, 6.407], [2.001, 6.512, 8.628], [0.108, 1.765, 7.758], [2.524, 10.424, 6.837], [0.364, 3.718, 11.108], [8.019, 1.001, 12.015], [4.476, 5.334, 10.031], [6.089, 4.469, 13.026], [6.916, 2.163, 12.209], [10.142, 4.735, 8.058], [2.964, 9.984, 8.356], [9.442, 8.719, 10.686], [5.73, 9.439, 12.715], [3.635, 4.625, 14.424], [0.076, 7.246, 5.264], [8.193, 0.073, 13.323], [6.92, 10.474, 6.276], [3.225, 3.16, 12.23], [5.449, 0.636, 6.61], [6.545, 5.991, 6.549], [3.609, 6.324, 10.959], [3.738, 6.014, 6.272], [5.057, 3.62, 8.024], [6.49, 3.93, 10.265], [7.717, 6.801, 5.793], [5.443, 2.107, 5.93], [2.614, 6.814, 5.44], [1.752, 9.341, 5.906], [2.459, 7.063, 10.058], [5.653, 4.68, 9.087], [9.348, 0.839, 7.248], [1.266, 7.563, 7.632], [5.058, 8.64, 15.136], [9.539, 5.99, 7.237], [3.376, 6.123, 7.857], [6.883, 8.187, 10.592], [9.61, 4.747, 10.919], [9.103, 8.836, 6.379], [3.076, 1.684, 11.586], [0.166, 1.71, 9.355], [10.342, 3.314, 7.277], [9.456, 1.63, 11.716], [6.916, 3.75, 11.832], [9.23, 7.217, 6.193], [2.676, 4.395, 13.132], [5.943, 7.735, 16.094], [4.667, 9.535, 10.264], [9.174, 4.564, 9.357], [0.242, 2.109, 10.919], [4.172, 0.146, 9.235], [5.506, 8.654, 11.311], [8.424, 4.324, 11.911], [9.97, 6.261, 11.305], [9.825, 6.066, 15.44], [9.77, 7.727, 11.958], [7.96, 9.428, 8.473], [1.502, 1.348, 11.542], [7.596, 0.161, 10.707], [6.523, 4.466, 5.981], [3.907, 4.44, 5.844], [3.986, 0.092, 6.09], [8.018, 9.238, 10.072], [1.427, 7.761, 6.015], [8.323, 10.082, 7.046], [5.907, 8.37, 17.591], [4.594, 7.378, 11.676], [5.176, 6.732, 6.082], [1.083, 5.178, 8.668], [6.45, 5.825, 8.2], [5.37, 0.556, 8.229], [4.337, 1.892, 16.896], [5.766, 5.488, 21.041], [7.536, 4.184, 22.914], [5.627, 0.743, 17.976], [9.713, 9.35, 19.454], [9.304, 5.293, 20.993], [7.537, 7.965, 24.293], [0.541, 6.718, 22.712], [4.036, 4.19, 22.924], [5.787, 5.301, 23.197], [4.035, 7.968, 24.299], [3.483, 5.114, 18.666], [5.787, 0.057, 23.206], [0.537, 4.189, 22.923], [9.286, 1.419, 24.686], [4.398, 3.841, 16.63], [2.286, 1.424, 24.693], [4.036, 2.72, 24.317], [5.787, 1.421, 24.683], [0.474, 6.522, 20.578], [7.432, 6.596, 20.591], [9.262, 7.818, 20.633], [2.287, 9.116, 24.73], [2.286, 3.869, 24.736], [7.942, 2.437, 18.772], [2.162, 5.542, 21.078], [9.283, 3.864, 24.735], [0.539, 9.443, 22.913], [4.029, 1.471, 22.73], [6.515, 8.262, 20.191], [2.285, 6.674, 24.677], [2.59, 2.912, 20.842], [7.535, 1.466, 22.728], [10.498, 5.803, 18.702], [6.023, 0.497, 20.819], [9.196, 0.179, 21.092], [4.826, 0.916, 15.172], [3.142, 5.475, 16.774], [1.467, 4.396, 16.547], [4.024, 6.719, 22.713], [5.572, 4.435, 14.944], [0.538, 7.966, 24.298], [5.789, 9.112, 24.725], [2.287, 0.062, 23.211], [7.537, 9.439, 22.907], [2.268, 0.373, 21.145], [9.419, 8.305, 17.81], [4.035, 9.443, 22.913], [0.886, 1.844, 20.715], [0.536, 2.719, 24.318], [4.003, 1.351, 20.472], [9.288, 6.669, 24.665], [9.114, 6.448, 17.342], [9.286, 5.3, 23.197], [2.286, 5.306, 23.202], [3.95, 4.55, 20.441], [5.117, 2.96, 20.206], [5.79, 3.866, 24.736], [2.413, 1.818, 16.184], [2.071, 6.837, 15.339], [5.785, 6.672, 24.664], [0.538, 1.471, 22.731], [7.536, 2.717, 24.314], [3.149, 1.577, 18.593], [7.886, 10.381, 19.094], [9.285, 9.11, 24.723], [0.568, 0.384, 19.261], [8.305, 2.199, 16.452], [9.288, 0.056, 23.206], [1.909, 9.952, 17.268], [7.535, 6.713, 22.709], [9.336, 3.999, 19.199], [1.276, 1.437, 17.595], [7.843, 5.746, 18.765], [2.623, 9.471, 14.299], [6.61, 2.964, 15.752], [8.734, 7.989, 13.163], [1.165, 4.291, 13.753], [3.761, 0.663, 12.6], [0.056, 4.346, 15.308], [0.567, 2.911, 18.903], [2.57, 8.905, 18.605], [1.158, 8.282, 19.728], [2.761, 5.66, 12.15], [7.531, 7.783, 15.685], [3.092, 7.462, 17.7], [9.371, 2.953, 14.894], [6.02, 9.648, 18.969], [4.425, 10.082, 13.997], [9.291, 2.655, 20.84], [9.194, 4.115, 17.113], [0.747, 7.975, 12.691], [10.143, 1.324, 16.844], [7.963, 0.174, 15.883], [1.299, 8.216, 14.466], [8.459, 9.314, 14.717], [4.106, 9.656, 19.512], [7.833, 1.385, 20.451], [10.276, 9.125, 15.181], [5.397, 6.191, 16.022]]}, "structure_after_r2SCAN": {"cell_angstrom": [10.5, 10.5, 30.0], "elements": "O O Si Si Si Si O Si O O O Si O O O O O O O O Si Si Si Si O O O O O O O Si O O O O O O Si O Si O O O Si Si Si Si O O Si Si Si O O O Si O O O O O O Si Si Si O O O O O O Hf O O O Hf O Hf O O Hf Hf O Hf O O O O Hf O Hf Hf O O O O O O O O O O O O O O O O Hf O O Hf Hf O Hf O O O O Hf Hf Hf O Hf Hf Hf Hf O O O O O O Hf O O O O Hf Hf O O Hf Nb O O O O O O Ta O Nb O O O O O Ta Ta O O O O O Nb Nb O Ta O O", "tags": "0100001111100111010100100100001000100110110110111110111110110001001100001121112222212221222111221122212121111112122221121212122112112221121121211111111111111111111111111111", "positions_angstrom": [[1.488, 1.186, 7.063], [3.745, 1.432, 10.138], [5.208, 3.607, 6.407], [2.001, 6.512, 8.628], [0.108, 1.765, 7.758], [2.524, 10.424, 6.837], [0.4, 3.658, 11.035], [8.088, 0.975, 11.962], [4.46, 5.304, 10.018], [6.071, 4.313, 13.0], [6.964, 2.112, 12.057], [10.142, 4.735, 8.058], [2.964, 9.984, 8.356], [9.559, 8.608, 10.506], [5.874, 9.282, 12.675], [3.563, 4.71, 14.401], [0.076, 7.246, 5.264], [8.194, 0.141, 13.325], [6.92, 10.474, 6.276], [3.377, 3.096, 12.289], [5.449, 0.636, 6.61], [6.545, 5.991, 6.549], [3.591, 6.29, 10.94], [3.738, 6.014, 6.272], [5.057, 3.62, 8.024], [6.523, 3.947, 10.235], [7.717, 6.801, 5.793], [5.443, 2.107, 5.93], [2.614, 6.814, 5.44], [1.752, 9.341, 5.906], [2.449, 7.063, 10.057], [5.653, 4.68, 9.087], [9.348, 0.839, 7.248], [1.266, 7.563, 7.632], [4.751, 8.041, 14.856], [9.539, 5.99, 7.237], [3.376, 6.123, 7.857], [6.925, 8.088, 10.504], [9.635, 4.671, 10.876], [9.103, 8.836, 6.379], [3.191, 1.616, 11.66], [0.248, 1.645, 9.344], [10.342, 3.314, 7.277], [9.546, 1.559, 11.685], [6.944, 3.71, 11.785], [9.23, 7.217, 6.193], [2.672, 4.324, 13.082], [5.961, 7.393, 15.699], [4.718, 9.513, 10.241], [9.158, 4.512, 9.329], [0.338, 2.044, 10.902], [4.172, 0.146, 9.235], [5.561, 8.572, 11.236], [8.456, 4.286, 11.898], [10.064, 6.172, 11.217], [9.646, 5.542, 15.138], [9.889, 7.655, 11.813], [7.96, 9.428, 8.473], [1.6, 1.334, 11.595], [7.685, 0.036, 10.73], [6.523, 4.466, 5.981], [3.907, 4.44, 5.844], [3.986, 0.092, 6.09], [8.084, 9.142, 10.038], [1.427, 7.761, 6.015], [8.323, 10.082, 7.046], [6.001, 8.004, 17.21], [4.587, 7.346, 11.635], [5.176, 6.732, 6.082], [1.083, 5.178, 8.668], [6.45, 5.825, 8.2], [5.37, 0.556, 8.229], [4.558, 1.603, 16.89], [5.932, 4.819, 20.68], [7.73, 3.594, 22.561], [5.746, 0.28, 17.89], [9.811, 8.751, 19.11], [9.519, 4.731, 20.665], [7.731, 7.375, 23.94], [0.735, 6.128, 22.358], [4.23, 3.6, 22.57], [5.981, 4.71, 22.844], [4.228, 7.378, 23.946], [3.398, 4.872, 18.394], [5.981, -0.534, 22.852], [0.73, 3.599, 22.57], [9.48, 0.829, 24.332], [4.189, 3.538, 16.421], [2.479, 0.834, 24.34], [4.23, 2.13, 23.964], [5.98, 0.831, 24.33], [0.67, 6.013, 20.246], [7.568, 6.032, 20.268], [9.397, 7.241, 20.315], [2.48, 8.526, 24.377], [2.48, 3.278, 24.383], [8.092, 1.921, 18.522], [2.292, 4.946, 20.762], [9.477, 3.274, 24.382], [0.733, 8.853, 22.56], [4.223, 0.881, 22.377], [6.67, 7.7, 19.884], [2.479, 6.084, 24.323], [2.75, 2.308, 20.501], [7.729, 0.876, 22.375], [10.677, 5.276, 18.39], [6.186, 0.062, 20.572], [9.467, -0.38, 20.745], [5.015, 0.364, 15.306], [2.868, 5.145, 16.525], [1.328, 3.982, 16.266], [4.218, 6.129, 22.36], [5.496, 4.105, 14.892], [0.732, 7.376, 23.945], [5.982, 8.522, 24.372], [2.48, -0.528, 22.858], [7.73, 8.849, 22.554], [2.42, -0.26, 20.745], [9.377, 7.761, 17.472], [4.229, 8.853, 22.56], [1.056, 1.209, 20.32], [0.73, 2.129, 23.964], [4.162, 0.774, 20.099], [9.482, 6.079, 24.312], [9.234, 5.86, 17.118], [9.48, 4.71, 22.844], [2.48, 4.716, 22.849], [4.043, 4.041, 20.008], [4.965, 2.436, 19.146], [5.983, 3.276, 24.383], [2.669, 1.492, 15.927], [1.834, 6.674, 15.32], [5.978, 6.082, 24.31], [0.732, 0.881, 22.377], [7.73, 2.127, 23.96], [3.118, 0.637, 18.276], [8.015, 9.826, 18.846], [9.479, 8.519, 24.37], [0.705, -0.246, 18.775], [8.244, 1.795, 16.245], [9.482, -0.534, 22.853], [1.792, 9.414, 16.655], [7.729, 6.122, 22.356], [9.551, 3.425, 18.937], [1.362, 0.884, 17.056], [7.979, 5.151, 18.498], [2.645, 9.368, 14.019], [6.413, 2.551, 15.86], [8.757, 8.003, 12.894], [1.152, 3.995, 13.576], [3.946, 0.621, 12.656], [-0.122, 3.85, 15.012], [0.72, 2.324, 18.573], [2.556, 8.757, 18.313], [1.252, 7.783, 19.382], [2.725, 5.577, 12.088], [7.441, 7.682, 15.131], [3.135, 7.301, 17.513], [8.989, 2.676, 14.535], [6.104, 9.104, 18.688], [4.502, 9.803, 13.933], [9.493, 2.081, 20.552], [9.277, 3.612, 16.87], [0.791, 7.876, 12.662], [10.29, 1.196, 16.223], [7.962, -0.144, 15.887], [1.322, 8.174, 14.451], [8.431, 9.166, 14.481], [4.272, 9.086, 19.31], [8.039, 0.799, 20.152], [10.225, 8.99, 14.998], [5.873, 5.77, 15.836]]}, "run_times": ["melt and quench of 2 cells with the learned potential PET-MAD, 64 runs (172 atoms): 2,566 to 5,999 s each on 4 vCPUs (AMD EPYC, Intel Xeon).", "r²SCAN relaxation, 128 runs (172 atoms): 135 to 1,030 s each on 16 vCPUs (AMD EPYC, Intel Xeon).", "HSE06 single point, 4 runs (172 atoms): 442 to 1,088 s each on 16 vCPUs (AMD EPYC, Intel Xeon)."]}